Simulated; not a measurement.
{"formula": "Y3Pd3InAl2", "space_group": "Amm2", "property": "surface energy and work function", "of": {"face": "(0 1 1)", "terminations": ["half a plane of In, with YAl at 1.58 Å beneath it as cut", "half a plane of In, with Pd at 0.58 Å beneath it as cut"]}, "method": {"name": "r²SCAN on a slab", "program": "dft", "known_error": "In our r²SCAN tests, work functions were 0.2 eV too low on average and up to 0.7 (37 faces of 16 crystals), and five elements' mean surface energies within 21% of measurement; compounds' are untested."}, "notes": ["The surface stress is rough: in our test on one face of a metal, it went from 0.8 to 1.9 N/m with the mesh and the thickness.", "The cut leaves half of one plane on each side, and a face that ends in a whole plane can have very different values.", "The cut breaks 10.4 Y–In (3.23 to 3.30 Å), 10.4 Y–Pd (3.02 to 3.13 Å), 6.9 Pd–In (2.80 to 2.90 Å), 6.9 Y–Al (3.33 Å), 3.5 In–Al (3.13 Å) and 3.5 Pd–Al (2.79 Å) bonds per nm², for the two new faces together.", "The slab's two sides differ, so its energy and stress are their means, and any pair of numbers is in the order of the terminations.", "The slab is bare and stoichiometric. A learned potential (PET-OMat) chose its cut and starting positions, from which r²SCAN relaxed it, with its middle held. A reconstruction may have been missed, and no other thickness was tried."], "structure": {"cell": {"a": 3.949, "b": 12.589, "c": 7.431}, "sites": [["Y", "2a", 0, 0, 0], ["Y", "4d", 0, 0.2087, 0.3821], ["Pd", "2a", 0, 0, 0.6106], ["Pd", "4e", 0.5, 0.1713, 0.082], ["In", "2b", 0.5, 0, 0.3436], ["Al", "4e", 0.5, 0.1208, 0.7114]], "relaxed_in": "r²SCAN", "starting_structure": "a calculated one, made by putting other elements into a structure from the Materials Project or the Crystallography Open Database and relaxing it with the learned potential PET-OMat", "slab": {"atoms": 36, "thickness_A": 12.8, "surface_cell": {"a": 3.95, "b": 14.62, "gamma": 90.0}}}, "values": {"mean_surface_energy_J_per_m2": 1.33, "work_function_eV": [3.73, 3.87], "mean_tensile_surface_stress_averaged_over_directions_N_per_m": 0.9, "outer_atoms_move_out_from_slab_middle_A": [{"In": -0.08}, {"In": 0.08}]}, "ground_state": {"method": "r²SCAN", "program": "dft", "energy_above_hull_meV_per_atom": 12, "magnetic_order": "none"}, "notes_on_the_results": {"notes": ["Another cut of this face gives 1.33 J/m², as the mean of its two sides."]}, "run_times": {"this_property": ["The learned potential PET-OMat, first guess at the structure, which DFT may not use (9 atoms): 7 s on 4 vCPUs (Intel Xeon).", "The learned potential PET-OMat, screening and relaxations of candidate slabs, 3 runs (at most 112 atoms): from 40 s (1 face) to 4.2 min (12 faces) on 16 vCPUs, summing to 5.5 min.", "r²SCAN relaxation in a fixed cell, 6 runs (cell with vacuum, 5 steps): from 20 s (18 atoms, 50 k-points) to 95 s (36 atoms, 30 k-points) on 16 vCPUs, summing to 4.3 min.", "r²SCAN single point, 11 runs: from 19 s (9 atoms, 1,232 k-points) to 1.9 min (18 atoms, 112 k-points, cell with vacuum) on 16 vCPUs, summing to 11 min.", "Together these used 5.5 vCPU-hours.", "These runs were for 6 cuts of its faces together."]}}